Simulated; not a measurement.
{"formula": "Zr4O", "space_group": "Pm-3m", "property": "electric field gradients and quadrupole couplings", "method": {"name": "r²SCAN", "program": "dft", "known_error": "In our tests on 74 crystals, 83 quadrupole couplings of various elements lay typically 10% from the measured ones, and within 25% four times in five, though small ones can be far off."}, "notes": ["Vzz at other sites: O 0 by symmetry."], "caution": "Some of these results are doubtful; see the notes after them.", "structure": {"cell": {"a": 4.548}, "sites": [["Zr", "1a", 0, 0, 0], ["Zr", "3c", 0, 0.5, 0.5], ["O", "1b", 0.5, 0.5, 0.5]], "relaxed_in": "r²SCAN", "starting_structure": "a calculated one from the Alexandria database"}, "values": {"sites": null}, "ground_state": {"method": "r²SCAN", "program": "dft", "energy_above_hull_meV_per_atom": 35, "magnetic_order": "none"}, "notes_on_the_results": {"notes": ["The gradients are for atoms at rest. Vzz is the tensor's principal value of largest size, in 10²¹ V/m², and η its asymmetry. C_Q is the size of eQVzz/h, for ⁹¹Zr, which has spin 5/2 and Q = −176 mb (Stone, IAEA, INDC(NDS)-0833, 2021). A site's number counts its element's sites in the structure's order. None is given as a value, since a gradient at Zr didn't settle.", "Zr1 has no gradient.", "The gradient at Zr2 didn't settle, since its Vzz of about −0.16 changes by 0.16 on a coarser mesh of k-points.", "At another element's site that isn't called unsure, a coarser mesh of k-points may change the gradient by up to a quarter, or by 0.04 × 10²¹ V/m² where it is small.", "The remaining notes are on the crystal's structure and ground state.", "Another structure of this formula, one from the Materials Project in space group R-3, lies 34 meV per atom below the crystal."]}, "run_times": {"this_property": ["r²SCAN single point with electric field gradients, 2 runs (5 atoms): 9 s (2,048 k-points) and 15 s (4,394 k-points) on 4 vCPUs (AMD EPYC)."]}}